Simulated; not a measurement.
{"formula": "La2PtAl6Ge4", "space_group": "R-3m", "property": "relaxed structure and formation energy", "method": {"name": "r²SCAN", "program": "dft", "known_error": "On alloys and other crystals with few anions or none in our tests, it missed measured formation enthalpies by 0.05 eV per atom and volumes by 1.5% on average. Its competing phases and elements may have used one too. Put on one zero, their energies agreed within 0.13 meV per atom in nine of ten, but about one magnetic run in fifty ended in another state."}, "notes": ["A learned potential took the relaxation's first steps, and DFT finished it. No distortion of lower symmetry was looked for, except any that an order of spins or orbitals brings, so the crystal may be unstable against one.", "The values with spin–orbit coupling rest on a further run, with no atom moved. All the others leave it out.", "The hull is built from a list of measured and predicted phases of these elements, in the same method. Most of those were relaxed by a learned potential and then loosely by DFT, which in a few left the potential's cell as it was.", "In our tests the cohesive energies of 22 transition metals missed by 0.4 eV per atom on average, and a compound carries its elements' errors in proportion.", "The states at the Fermi level are averaged over about 0.1 eV.", "A label such as Al1 counts that element's sites, in the structure's order.", "The formation energy is relative to double hcp La, fcc Pt, fcc Al and diamond Ge.", "Our list of phases has no other structure of this formula, so none was compared."], "structure": {"cell": {"a": 4.229, "c": 53.462}, "sites": [["La", "6c", 0, 0, 0.4322], ["Pt", "3a", 0, 0, 0], ["Al", "6c", 0, 0, 0.047], ["Al", "6c", 0, 0, 0.1842], ["Al", "6c", 0, 0, 0.32], ["Ge", "6c", 0, 0, 0.136], ["Ge", "6c", 0, 0, 0.2693]], "relaxed_in": "r²SCAN", "before_relaxation": {"source": "a calculated one, made by putting other elements into a structure from the Materials Project or the Crystallography Open Database and relaxing it with the learned potential PET-OMat", "space_group": "R-3m", "cell": {"a": 4.278, "c": 52.987}, "sites": [["La", "6c", 0, 0, 0.4326], ["Pt", "3a", 0, 0, 0], ["Al", "6c", 0, 0, 0.048], ["Al", "6c", 0, 0, 0.185], ["Al", "6c", 0, 0, 0.3194], ["Ge", "6c", 0, 0, 0.1357], ["Ge", "6c", 0, 0, 0.2694]]}}, "values": {"formation_energy_eV_per_atom": -0.688, "energy_above_hull_meV_per_atom": 0, "cohesive_energy_eV_per_atom": 4.58, "band_gap_eV": 0.0, "states_at_fermi_level_per_eV_per_atom": 0.23, "unenhanced_sommerfeld_coefficient_mJ_per_K2_per_mol_of_atoms": 0.54, "density_g_per_cm3": 5.57, "volume_Å3_per_atom": 21.23, "magnetic_order": "none", "formation_energy_with_spin_orbit_eV_per_atom": -0.688, "band_gap_with_spin_orbit_eV": 0.0, "states_at_fermi_level_with_spin_orbit_per_eV_per_atom": 0.23, "dimensions_of_bonding": 3, "is_polar": false, "nearest_neighbours_Å": {"Pt–Al": 2.51, "Al–Ge": 2.54, "La–Ge": 3.07}, "neighbours": {"La": "6 Ge (3 at 3.07 and 3 at 3.15 Å) and 6 Al (3 at 3.63 and 3 at 3.70 Å)", "Pt": "8 Al (2 at 2.51 and 6 at 2.54 Å) [cube]", "Al1": "1 Pt at 2.51 Å, 3 Ge at 2.61 Å and 3 Al at 3.03 Å", "Al2": "4 Ge (3 at 2.54 and 1 at 2.58 Å), 3 Al at 3.08 Å and 3 La at 3.63 Å", "Al3": "3 Pt at 2.54 Å, 1 Ge at 2.71 Å and 6 Al (3 at 2.83 and 3 at 3.03 Å)", "Ge1": "4 Al (3 at 2.54 and 1 at 2.58 Å) and 3 La at 3.15 Å", "Ge2": "4 Al (3 at 2.61 and 1 at 2.71 Å) and 3 La at 3.07 Å"}, "lowest_mixture_of_other_formulas": [{"formula": "LaPtAl4Ge2", "space_group": "R-3m", "share_of_atoms": 0.615, "formation_energy_eV_per_atom": -0.771, "structure_is_by_analogy": true}, {"formula": "LaAl2Ge2", "space_group": "P-3m1", "share_of_atoms": 0.385, "formation_energy_eV_per_atom": -0.549, "structure_is_from": "the Materials Project"}], "energy_above_that_mixture_meV_per_atom": -2}, "notes_on_the_results": {"notes": ["No lower state came from starting with parallel or opposed spins."]}, "run_times": {"relaxation_and_ground_state": ["The learned potential PET-MAD, first guess at the structure, which DFT may not use (13 atoms): 13 s on 4 vCPUs (AMD EPYC).", "r²SCAN single point, 8 runs (13 atoms): from 10 s (169 k-points, light settings) to 29 s (169 k-points, spin-polarised, light settings) on 4 vCPUs (AMD EPYC), summing to 2.2 min.", "r²SCAN single point, 4 runs (26 atoms, spin-polarised, light settings): from 18 s to 24 s (both of those: 100 k-points) on 16 vCPUs (AMD EPYC), summing to 88 s.", "r²SCAN relaxation, 2 runs (13 atoms): 12 s (169 k-points, 6 steps) and 20 s (361 k-points, 5 steps) on 16 vCPUs (AMD EPYC).", "r²SCAN single point with band energies (13 atoms, 196 k-points, bands at 111 k-points): 12 s on 16 vCPUs (AMD EPYC).", "r²SCAN single point with density of states (13 atoms, 100 k-points, 800-point k-mesh for the density of states): 11 s on 16 vCPUs (AMD EPYC).", "r²SCAN+SOC single point with density of states (13 atoms, 100 k-points, 800-point k-mesh for the density of states): 32 s on 16 vCPUs (AMD EPYC).", "Together these used 56 vCPU-minutes."]}}